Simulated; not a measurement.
{"material": "amorphous Hf₀.₉Y₀.₁O₁.₁₉N₀.₅₁ on 4H-SiC", "family": "amorphous insulators on GaN and silicon carbide", "design": {"channel": "4H-SiC", "host": "Hf", "guest": "Y", "share": 0.1, "nitrogen": 0.3}, "what": "one cell of amorphous Hf₀.₉Y₀.₁O₁.₁₉N₀.₅₁", "formula": "Hf35Y4N20O46", "method": "Quenched from the melt with the learned potential PET-MAD, which also gave the vibrations, and relaxed with its cell in r²SCAN (our DFT code). The gap with vibrations is from one snapshot, so its difference from the gap at rest is noisy. A gap is at Γ. It passes over one filled level for every 20 anions, and up to as many empty ones that are spread over fewer than ten atoms. The optical permittivity is from r²SCAN in VASP.", "check_against_measurements": {"summary": "Barriers for holes were compared with 18 photoemission values from three groups, mostly of simple oxides on GaN. A change of insulator within one group's values was 0.63 eV off, against 1.03 eV for predicting no change, but among the metal oxides alone it was hardly better than predicting no change. Barriers for electrons failed the same check (1.6 eV off, no better than no change), and oxynitrides, the interface's own dipole and the other properties are unchecked.", "properties": {"barrier for holes": {"bar": "missed, with an error in a change of 0.63 eV, where 0.5 was allowed and predicting no change gives 1.03", "least_change_taken_as_resolved": "0.65 eV"}}, "failed": {"barrier for electrons": "an error in a change of 1.63 eV, against a bar of 0.50 and 1.60 for predicting no change"}}, "known_limit": "Against 12 measured cases on GaN and SiC, ten of this method's conduction edges were within about 0.8 eV, as often high as low. MgO's was about 3 eV too low, and that of an oxide of Al and Ti 1.5 eV too high. So a change in the barrier for electrons between insulators was no better than predicting none.", "caveats": ["By our own rule, a cell is partly crystallised if its cations' strongest Bragg peak is over half a perfect crystal's. Glassy ones have 0.15 to 0.4 of it, and some lie between.", "The hybrid's gaps of these glasses can miss those of real films by about 2 eV either way. Silica's is 9.9 eV against a measured 8.9 (Afanas'ev and Stesmans, 2000), and MgO's barriers on GaN are 2.3 eV for holes and 0.1 for electrons, against a measured 1.2 and 2.8 (Supardan and colleagues, 2019)."], "quench_ps": 13.8, "partly_crystallised": false, "density_g_cm3": 8.94, "optical_permittivity_zz": 4.935, "gap_ev": {"r2scan": 3.349, "hse06": 4.145, "dielectric_dependent_pbe0": 4.515, "dielectric_dependent_pbe0_with_vibrations": 4.421}, "cations": {"Hf": {"anions_around": 6.114, "median_bond_angstrom": 2.125}, "Y": {"anions_around": 6.5, "median_bond_angstrom": 2.371}}, "largest_force_left_ev_angstrom": 0.036, "structure_from_learned_potential": {"lattice_angstrom": [[11.227, 0.0, 0.0], [0.0, 11.227, 0.0], [0.0, 0.0, 11.227]], "sites_fractional": [["O", 0.6699, 0.8164, 0.8234], ["Hf", 0.1802, 0.694, 0.2549], ["Hf", 0.4139, 0.8772, 0.2969], ["Y", 0.7219, 0.0961, 0.3153], ["Hf", 0.4846, 0.7455, 0.7372], ["Hf", 0.7937, 0.2061, 0.0392], ["N", 0.1328, 0.6548, 0.0461], ["O", 0.4949, 0.7734, 0.1254], ["O", 0.8841, 0.2361, 0.8785], ["N", 0.368, 0.5048, 0.9477], ["O", 0.5582, 0.5184, 0.4358], ["O", 0.5789, 0.1513, 0.7625], ["Y", 0.1879, 0.931, 0.7793], ["Hf", 0.5265, 0.1531, 0.0983], ["N", 0.0374, 0.162, 0.5744], ["Hf", 0.9473, 0.1348, 0.7344], ["Hf", 0.2278, 0.6296, 0.8935], ["Hf", 0.2127, 0.2346, 0.6402], ["Hf", 0.4127, 0.1661, 0.3761], ["Hf", 0.4398, 0.4571, 0.7718], ["O", 0.5995, 0.2486, 0.4103], ["O", 0.3796, 0.7455, 0.9105], ["O", 0.9248, 0.3361, 0.1326], ["N", 0.9203, 0.5852, 0.1761], ["N", 0.2282, 0.9983, 0.9627], ["Hf", 0.7859, 0.4632, 0.0962], ["Hf", 0.1163, 0.972, 0.1388], ["O", 0.1148, 0.3994, 0.563], ["O", 0.4433, 0.1713, 0.5549], ["Hf", 0.6143, 0.0088, 0.8556], ["N", 0.5136, 0.0555, 0.2489], ["O", 0.6124, 0.6944, 0.6027], ["Y", 0.6807, 0.7083, 0.2291], ["O", 0.8057, 0.6973, 0.399], ["O", 0.108, 0.1592, 0.1086], ["Hf", 0.2102, 0.1791, 0.9663], ["O", 0.1607, 0.3696, 0.999], ["Hf", 0.9859, 0.2107, 0.2547], ["Hf", 0.6122, 0.2112, 0.6016], ["O", 0.4737, 0.0177, 0.9832], ["O", 0.7242, 0.5014, 0.2647], ["O", 0.4831, 0.5066, 0.164], ["N", 0.6646, 0.2834, 0.16], ["Hf", 0.4982, 0.6224, 0.0228], ["Hf", 0.1598, 0.0436, 0.468], ["N", 0.0408, 0.8219, 0.2371], ["N", 0.3294, 0.7207, 0.3515], ["O", 0.4592, 0.9252, 0.7658], ["O", 0.0043, 0.9164, 0.0155], ["Hf", 0.9625, 0.8178, 0.4005], ["O", 0.075, 0.0588, 0.3071], ["O", 0.3314, 0.3293, 0.7313], ["N", 0.675, 0.0871, 0.0053], ["O", 0.8631, 0.2109, 0.3896], ["O", 0.1768, 0.7403, 0.7583], ["Hf", 0.3639, 0.891, 0.021], ["O", 0.8063, 0.9317, 0.3937], ["Hf", 0.7341, 0.6497, 0.8744], ["Hf", 0.582, 0.3883, 0.2869], ["O", 0.8904, 0.736, 0.8947], ["O", 0.9363, 0.3723, 0.7055], ["O", 0.773, 0.5375, 0.7412], ["Hf", 0.0597, 0.4938, 0.1009], ["N", 0.3405, 0.9945, 0.4181], ["N", 0.1141, 0.2082, 0.8079], ["N", 0.2047, 0.482, 0.2203], ["O", 0.8227, 0.4595, 0.4977], ["O", 0.0791, 0.8914, 0.5057], ["O", 0.5576, 0.6047, 0.84], ["O", 0.7146, 0.3706, 0.948], ["Hf", 0.4179, 0.9906, 0.5931], ["Hf", 0.6939, 0.8464, 0.5022], ["Hf", 0.0421, 0.38, 0.8508], ["Y", 0.1719, 0.595, 0.6094], ["O", 0.7945, 0.8211, 0.1426], ["N", 0.6839, 0.6081, 0.0406], ["O", 0.6129, 0.0017, 0.5467], ["O", 0.7948, 0.2221, 0.6378], ["N", 0.057, 0.6427, 0.4103], ["N", 0.2734, 0.8795, 0.1763], ["O", 0.0113, 0.378, 0.357], ["O", 0.9302, 0.4783, 0.9534], ["N", 0.2413, 0.2307, 0.4283], ["Hf", 0.7678, 0.3589, 0.7801], ["Hf", 0.1959, 0.4022, 0.3939], ["Hf", 0.8649, 0.8669, 0.7725], ["Hf", 0.6772, 0.526, 0.5746], ["N", 0.604, 0.3866, 0.6728], ["O", 0.0068, 0.967, 0.749], ["O", 0.1402, 0.5116, 0.7879], ["O", 0.4179, 0.3057, 0.2506], ["N", 0.254, 0.0532, 0.6407], ["O", 0.5686, 0.7913, 0.3769], ["Hf", 0.9428, 0.3105, 0.5259], ["Hf", 0.4299, 0.647, 0.4794], ["N", 0.3781, 0.5987, 0.6803], ["O", 0.8354, 0.8121, 0.612], ["Hf", 0.3347, 0.4081, 0.1064], ["O", 0.3023, 0.5164, 0.4755], ["Hf", 0.9086, 0.5505, 0.3563], ["Hf", 0.9447, 0.7644, 0.0817], ["O", 0.4148, 0.8072, 0.5771], ["O", 0.7894, 0.0238, 0.7841], ["O", 0.8635, 0.1093, 0.1761], ["O", 0.37, 0.2411, 0.0305]]}, "structure_after_r2scan": {"lattice_angstrom": [[11.107, 0.408, -0.085], [0.408, 11.368, -0.059], [-0.085, -0.059, 11.223]], "sites_fractional": [["O", 0.6296, 0.8002, 0.847], ["Hf", 0.1789, 0.6799, 0.2628], ["Hf", 0.4163, 0.8838, 0.3008], ["Y", 0.7279, 0.0968, 0.3228], ["Hf", 0.4805, 0.7457, 0.7412], ["Hf", 0.7983, 0.2013, 0.0374], ["N", 0.118, 0.6504, 0.0491], ["O", 0.4916, 0.7653, 0.1218], ["O", 0.8889, 0.2252, 0.8804], ["N", 0.3561, 0.5095, 0.9453], ["O", 0.5516, 0.5166, 0.4443], ["O", 0.5586, 0.1016, 0.7316], ["Y", 0.2145, 0.9254, 0.7708], ["Hf", 0.5296, 0.1526, 0.0999], ["N", 0.0483, 0.1701, 0.5667], ["Hf", 0.9692, 0.1458, 0.7305], ["Hf", 0.2091, 0.6418, 0.8965], ["Hf", 0.2314, 0.2377, 0.628], ["Hf", 0.4163, 0.168, 0.3777], ["Hf", 0.4311, 0.4663, 0.7707], ["O", 0.5988, 0.2481, 0.4195], ["O", 0.3572, 0.7477, 0.9067], ["O", 0.9248, 0.337, 0.1318], ["N", 0.9054, 0.5865, 0.1766], ["N", 0.228, 0.9995, 0.9554], ["Hf", 0.7754, 0.457, 0.1036], ["Hf", 0.1148, 0.9746, 0.1371], ["O", 0.1129, 0.4086, 0.5612], ["O", 0.4329, 0.1854, 0.5587], ["Hf", 0.6199, 0.9916, 0.8593], ["N", 0.5255, 0.0584, 0.2522], ["O", 0.6191, 0.6939, 0.609], ["Y", 0.6818, 0.7148, 0.2187], ["O", 0.807, 0.7074, 0.3933], ["O", 0.1064, 0.1593, 0.1074], ["Hf", 0.2094, 0.1768, 0.9657], ["O", 0.1599, 0.3702, 0.9986], ["Hf", 0.9872, 0.2135, 0.2567], ["Hf", 0.6105, 0.211, 0.6051], ["O", 0.4902, 0.0049, 0.9993], ["O", 0.7156, 0.5006, 0.2697], ["O", 0.4804, 0.499, 0.1564], ["N", 0.6679, 0.2793, 0.1681], ["Hf", 0.4928, 0.6165, 0.0207], ["Hf", 0.1667, 0.0398, 0.4686], ["N", 0.0454, 0.821, 0.2383], ["N", 0.328, 0.7302, 0.3482], ["O", 0.4343, 0.9203, 0.7771], ["O", 0.0064, 0.9111, 0.0107], ["Hf", 0.9708, 0.8194, 0.4044], ["O", 0.0806, 0.0597, 0.3072], ["O", 0.331, 0.341, 0.7262], ["N", 0.6713, 0.1081, 0.9831], ["O", 0.865, 0.2203, 0.3915], ["O", 0.124, 0.7531, 0.765], ["Hf", 0.3707, 0.893, 0.019], ["O", 0.8154, 0.9323, 0.4004], ["Hf", 0.7327, 0.6504, 0.8771], ["Hf", 0.5788, 0.3869, 0.2899], ["O", 0.8854, 0.7324, 0.8971], ["O", 0.9356, 0.3605, 0.7048], ["O", 0.7696, 0.5296, 0.7466], ["Hf", 0.0484, 0.4926, 0.0987], ["N", 0.3522, 0.0032, 0.4226], ["N", 0.1269, 0.22, 0.802], ["N", 0.201, 0.4827, 0.2176], ["O", 0.8206, 0.4699, 0.5001], ["O", 0.0951, 0.8888, 0.5038], ["O", 0.5515, 0.5938, 0.8398], ["O", 0.7136, 0.3655, 0.9556], ["Hf", 0.435, 0.0004, 0.6059], ["Hf", 0.7036, 0.8394, 0.5008], ["Hf", 0.0517, 0.3907, 0.8414], ["Y", 0.1617, 0.5993, 0.6053], ["O", 0.7858, 0.8311, 0.1365], ["N", 0.6796, 0.6056, 0.0391], ["O", 0.6168, 0.9991, 0.528], ["O", 0.7905, 0.2102, 0.6543], ["N", 0.0582, 0.6389, 0.4075], ["N", 0.2821, 0.901, 0.1732], ["O", 0.0091, 0.3827, 0.3543], ["O", 0.9267, 0.4744, 0.9471], ["N", 0.2403, 0.2372, 0.4214], ["Hf", 0.7692, 0.3544, 0.7893], ["Hf", 0.1939, 0.4084, 0.3911], ["Hf", 0.9214, 0.8481, 0.7668], ["Hf", 0.6716, 0.5219, 0.5844], ["N", 0.6016, 0.3806, 0.6827], ["O", 0.026, 0.9811, 0.7483], ["O", 0.1363, 0.5233, 0.7853], ["O", 0.4193, 0.3058, 0.248], ["N", 0.2611, 0.0572, 0.6392], ["O", 0.573, 0.7904, 0.377], ["Hf", 0.9479, 0.3189, 0.5218], ["Hf", 0.4229, 0.6526, 0.4816], ["N", 0.3675, 0.6104, 0.6757], ["O", 0.8598, 0.8007, 0.6089], ["Hf", 0.3319, 0.4067, 0.0998], ["O", 0.2963, 0.5258, 0.4684], ["Hf", 0.9026, 0.5557, 0.3561], ["Hf", 0.9438, 0.7718, 0.0821], ["O", 0.4189, 0.8163, 0.5801], ["O", 0.7893, 0.9654, 0.7963], ["O", 0.8705, 0.1089, 0.1794], ["O", 0.3697, 0.2376, 0.027]]}, "run_times": ["r²SCAN and HSE06 on the channel's crystal in our DFT code (8 atoms): 8 s on 16 vCPUs (Intel Xeon).", "melt, quench and vibrations of the glass with PET-MAD, 6 runs (105 atoms): 1,625 to 1,738 s each on 4 vCPUs (AMD EPYC).", "r²SCAN relaxation of the glass in our DFT code, 6 runs (105 atoms): 248 to 1,075 s each on 16 vCPUs (AMD EPYC, Intel Xeon).", "levels of the glass in our DFT code, once with HSE06 and twice with dielectric-dependent PBE0, 6 runs (105 atoms): 567 to 941 s each on 16 vCPUs (AMD EPYC).", "melt and quench of the insulator on the channel with PET-MAD, 10 runs (278 atoms): 1,010 to 2,193 s each on 16 vCPUs (AMD EPYC, Intel Xeon).", "r²SCAN relaxation of the stack in our DFT code, 10 runs (374 atoms): 303 to 658 s each on 16 vCPUs (AMD EPYC, Intel Xeon)."]}